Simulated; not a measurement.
{"step": "SiH3N(C(CH3)(NCH(CH3)2))(CH(CH3)2)* → iPr-amd* + SiH3*", "abbreviations": {"iPr-amd": "N,N'-diisopropylacetamidinate, C8H17N2"}, "face": "CoSi₂(110)", "about": "Part of a network of reactions for the thermal atomic layer deposition of CoSi2 on itself. The slab was cut from the crystal at rev-vdW-DF2's lattice (a = 5.349 Å), and is 7.6 Å thick, with its lowest 60% of atoms held and Co and Si outermost. In rev-vdW-DF2 its surface energy is 16% above that of the lowest face that was tried, (111), at chemical potentials midway between those of the film's equilibria with its two neighbouring solids. In rev-vdW-DF2's tests of this slab with Cl, CO and an adatom, a finer k-mesh than the energies' moved an energy of adsorption by up to 0.03 eV (1.8%), a wider cell (where the site was the same) by 0.02 eV (1.3%), and more held layers by 0.03 eV (1.8%), where the percentages are of those energies' mean size.", "method": "Plane-wave PAW DFT in our DFT code. rev-vdW-DF2 made the structures and vibrations, from starts that learned potentials proposed, and r²SCAN+rVV10, optB88-vdW and RPBE are single points on those structures. optB88-vdW is close kin to rev-vdW-DF2, so their agreement shows little, and RPBE has no dispersion, so it binds large fragments too weakly. A star marks what is adsorbed. Each fragment is alone in its cell on a clean face, where a film that grows is crowded and rough. Energies are electronic, with no zero-point energy unless they say so. The slab is Co40Si80, with its lowest 72 atoms held, in a cell of 1.62 nm² by 25 Å, with a dipole correction. Its k-mesh is 2×2 shifted for structures and 2×2 shifted for energies, which are extrapolated from a Gaussian smearing of 0.2 eV. Each energy had a search for lower electronic states. rev-vdW-DF2's also tested for a magnet, and the other methods have spin only where it found one. Wavenumbers are with the slab held still, so by the reduced mass the stretch of a bond to one of its atoms is too low, by up to about half where that atom is much the lighter. Reactants and products are each at their lowest found, and apart, from runs that aren't among those timed here. For a metal complex that any cycle doses, a whole silane, H2, O2, O3 and N2O, that is only among the forms in which it lands from the gas. Free molecules and solids were relaxed in rev-vdW-DF2 too, in cells and meshes of their own, and each method has one cutoff for them and the slab. Atoms count as bonded within 1.22 times the sum of their covalent radii plus 0.1 Å, and hollows of different stacking aren't told apart.", "search": "The learned potential PET-MAD began 36 scans and 80 guesses with the bonds half made, and refined the lowest. Another learned potential climbed from 32 copies of the lowest tops. DFT tried 1 of the lowest paths, and a lower one may exist. Moves between sites and conformers are taken to be faster than the step. One calculator jumped between all these structures, which is the likely cause of any warning on its trajectory's energy.", "known_errors": ["Against 15 barriers of small molecules on Ru, Rh, Ir and NiAl, derived from measurements (three are those of functionals that match molecular beams, one of them RPBE), the mean absolute error was 0.41 eV (46% of the mean size) in rev-vdW-DF2, 0.50 (55%) in r²SCAN+rVV10, 0.35 (39%) in optB88-vdW and 0.16 (18%) in RPBE. On average rev-vdW-DF2 put the 7 from the gas 0.56 eV (77%) too low, the 5 splittings on the surface 0.29 eV (31%) too low and the 3 recombinations 0.28 eV (22%) too high. In rev-vdW-DF2, 29 differences between them of over 0.2 eV (0.87 on average) were 58% off, and 86% had the right sign. So rev-vdW-DF2 missed our pass mark (0.2 eV and 25%, with differences under 50% off and 85% right in sign). RPBE met it. Trends between faces are barely tested. No measured case had a halogen, a precursor or a large ligand, or was on Mo or a silicide.", "A random 162 steps were searched again on PET-MAD alone, about three times as hard and from another seed. In rev-vdW-DF2 its top was over 0.1 eV lower (about 14% of a typical barrier) in 24, and that much higher in 11. Only 10 of the lower ones were converged saddles that lead to the products, and those were at most 0.5 eV lower.", "As a test of the program alone, VASP made r²SCAN+rVV10 single points on the same structures for 1099 steps of smaller fragments without spin. Its barriers differed from our DFT code's by a mean 0.004 eV (0.6% of their mean size), and by at most 0.03."], "outcome": "On the lowest proposed path DFT couldn't converge this step's saddle, so the barrier is only an estimate, which may be too high or too low. The top is no stationary point: DFT relaxed it with its reacting coordinates held where PET-MAD's path was highest, and with springs on any other bond within the adsorbate that was about to part. ", "reaction_energy_eV": {"rev-vdW-DF2": -1.65, "r²SCAN+rVV10": -1.87, "optB88-vdW": -1.56, "RPBE": -2.0, "range": "0.44 eV, 25% of their mean size (0.31 eV without RPBE)", "signs": "agree"}, "in_rev-vdW-DF2": {"apart": {"SiH3N(C(CH3)(NCH(CH3)2))(CH(CH3)2)*": "C to 1 Co; N to 1 Si; N to 1 Co", "iPr-amd*": "N to 1 Co; N to 1 Si", "SiH3*": "Si to 1 Co and 1 Si; H to 1 Co"}, "at_the_top": {"bonds_to_the_slab_Å": {"C5–Co(s)": [2.06], "N6–Si(s)": [1.78], "N17–Co(s)": [2.07], "H21–Co(s)": [1.8]}, "own_bonds_Å": {"C1–C5": 1.52, "C5–N6": 1.43, "N6–C7": 1.49, "C7–C9": 1.53, "C7–C13": 1.53, "C5–N17": 1.47, "N17–Si18": 1.82, "Si18–H19": 1.5, "Si18–H20": 1.48, "Si18–H21": 1.55, "N17–C22": 1.52, "C22–C24": 1.53, "C22–C28": 1.52}, "bader_charge_e": -0.73, "bader_charges_e": {"C1": 0.01, "C5": 0.5, "N6": -1.38, "C7": 0.34, "C9": 0.01, "C13": 0.01, "N17": -1.32, "Si18": 2.67, "C22": 0.28, "C24": 0.02, "C28": 0.01}, "work_function_eV": {"clean": 5.1, "with_it": 4.04}, "d_band_centre_of_the_bonded_atoms_when_clean_eV": -1.15, "largest_move_of_a_slab_atom_Å": 0.47}}, "notes": ["SiH3N(C(CH3)(NCH(CH3)2))(CH(CH3)2)* is taken as it lands from the gas, with no full bond from its Si to the slab. A form with one may be much lower, and may be the one in which it lands on another face.", "Whatever has over nine atoms other than H is in a wider cell than the rest. Each energy is taken against its own cell's clean slab.", "In RPBE the reactant lies above the free molecule at this structure, so that method's rates here mean little."], "doubts": ["Some of these results are doubtful; see the notes after them."], "notes_on_the_results": {"doubts": ["On PET-MAD the molecule broke as it landed in 49 of 112 tries, so it probably also has a faster way to split than this one."]}, "run_times": ["a search for a fragment's poses with the learned potential PET-MAD (151 atoms): 2,347 s on 16 vCPUs (AMD EPYC).", "a search for a step's saddles with the learned potential PET-MAD (151 atoms): 10,751 s on 16 vCPUs (Intel Xeon).", "rev-vdW-DF2 search for a saddle and its ends in our DFT code, with the learned potential PET-MAD choosing the steps (151 atoms): 5,040 s on 16 vCPUs (Intel Xeon).", "rev-vdW-DF2 relaxation of a slab in our DFT code (120 atoms): 55 s on 16 vCPUs (AMD EPYC).", "rev-vdW-DF2 single point on a slab in our DFT code, with a search for lower electronic states, 3 runs (120 to 151 atoms): 35 to 497 s each on 16 vCPUs (AMD EPYC).", "r²SCAN+rVV10 single point on a slab in our DFT code, with a search for lower electronic states, 2 runs (120 to 151 atoms): 339 to 358 s each on 16 vCPUs (Intel Xeon).", "optB88-vdW single point on a slab in our DFT code, with a search for lower electronic states, 2 runs (120 to 151 atoms): 44 to 84 s each on 16 vCPUs (AMD EPYC, Intel Xeon).", "RPBE single point on a slab in our DFT code, with a search for lower electronic states, 2 runs (120 to 151 atoms): 92 to 184 s each on 16 vCPUs (Intel Xeon).", "searches for saddles and their ends with a learned potential, and not DFT (151 atoms): 37 s on one shared H100.", "rev-vdW-DF2 force constants of an adsorbate by finite differences in our DFT code, 6 runs (151 atoms): 867 to 1,334 s each on 16 vCPUs (AMD EPYC, Intel Xeon)."]}